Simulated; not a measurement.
{"formula": "Mg2Ir2Zn3", "space_group": "C2/m", "property": "electric field gradients and quadrupole couplings", "method": {"name": "r²SCAN", "program": "dft", "known_error": "These runs use's own PAW data, which differ from the ground state's."}, "notes": ["The gradients are for atoms at rest. Vzz is the tensor's principal value of largest size. A coupling is the size of eQVzz/h, for the isotope's tabulated quadrupole moment Q (Stone, IAEA, INDC(NDS)-0833, 2021). A site's number counts its element's sites in the structure's order.", "Spin–orbit coupling is left out, which can move the gradients at and beside Ir. In our tests it moved some heavy elements' by next to nothing, and Bi's in Bi₂Se₃ by over half."], "caution": "Some of these results are doubtful; see the notes after them.", "structure": {"cell": {"a": 9.598, "b": 3.165, "c": 6.798, "beta": 96.54}, "sites": [["Mg", "4i", 0.1279, 0, 0.4258], ["Ir", "4i", 0.4119, 0, 0.2591], ["Zn", "2a", 0, 0, 0], ["Zn", "4i", 0.2928, 0, 0.8691]], "relaxed_in": "r²SCAN", "starting_structure": "a calculated one from the Alexandria database"}, "values": {"sites": {"Mg": {"Vzz_1e21_V_per_m2": 0.4, "asymmetry": 0.22, "isotope": "25Mg", "quadrupole_coupling_size_MHz": 1.92, "highest_NQR_line_MHz": 0.57}, "Ir": {"Vzz_1e21_V_per_m2": -4.66, "asymmetry": 0.88, "Vzz_axis": "along a", "isotope": "191Ir", "quadrupole_coupling_size_MHz": 91.9, "highest_NQR_line_MHz": 51.5}, "Zn1": {"Vzz_1e21_V_per_m2": 8.38, "asymmetry": 0.49, "isotope": "67Zn", "quadrupole_coupling_size_MHz": 24.7, "highest_NQR_line_MHz": 7.11}, "Zn2": {"Vzz_1e21_V_per_m2": -5.33, "asymmetry": 0.41, "isotope": "67Zn", "quadrupole_coupling_size_MHz": 15.7, "highest_NQR_line_MHz": 4.58}}}, "ground_state": {"method": "r²SCAN", "program": "dft", "energy_above_hull_meV_per_atom": 53, "magnetic_order": "none"}, "notes_on_the_results": {"notes": ["By Löwdin's projections in the DFT code, Ir's d orbitals hold 8.64 electrons, and dxy + dx²−y² − (dxz + dyz)/2 − dz² is −0.09, with z along the axis of Vzz. These counts move charge from anions to cations, so they compare only between sites with like neighbours, and to about 0.03 electron. A positive imbalance makes Vzz more positive, but uneven p orbitals, which aren't counted, often outweigh it.", "The gradient at Ir is less sure than the known error says.", "At Mg, Zn1 and Zn2, a coarser mesh of k-points may change the gradient by up to a quarter, or by 0.04 × 10²¹ V/m² where it is small.", "Where the asymmetry is near 1, Vzz's sign and axis say little."]}, "run_times": {"this_property": ["r²SCAN single point with electric field gradients (7 atoms, 4,056 k-points): 62 s on 16 vCPUs (Intel Xeon).", "r²SCAN single point with electric field gradients on a coarser k-mesh as a check (7 atoms, 1,920 k-points): 51 s on 4 vCPUs (Intel Xeon).", "r²SCAN single point (7 atoms, 960 k-points): 10 s on 16 vCPUs (AMD EPYC).", "Together these used 23 vCPU-minutes."]}}